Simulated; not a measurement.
{"formula": "K2HgF5", "space_group": "C2/c", "property": "electric field gradients and quadrupole couplings", "method": {"name": "r²SCAN", "program": "dft", "known_error": "These runs use the DFT code's usual PAW data, as the ground state did."}, "notes": ["The gradients are for atoms at rest. Vzz is the tensor's principal value of largest size. A coupling is the size of eQVzz/h, for the isotope's tabulated quadrupole moment Q (Stone, IAEA, INDC(NDS)-0833, 2021). A site's number counts its element's sites in the structure's order.", "Spin–orbit coupling is left out, which can move the gradients at and beside Hg. In our tests it moved some heavy elements' by next to nothing, and Bi's in Bi₂Se₃ by over half.", "We haven't compared a gradient at Hg with measurement, so the known error doesn't cover it.", "The gradients are those of the magnetic state, whose order, uneven filling of the orbitals or slight distortion can give a site a gradient or an asymmetry that the structure's symmetry forbids. Where it makes a site's atoms differ, the largest is given. An NQR line leaves out the hyperfine field of that order, which would split it.", "The remaining notes are on the crystal's structure and ground state.", "r²SCAN can choose the wrong magnetic order, or give one to a crystal that really has none."], "caution": "Some of these results are doubtful; see the notes after them.", "structure": {"cell": {"a": 12.239, "b": 5.912, "c": 8.721, "beta": 110.26}, "sites": [["K", "8f", 0.1663, 0.4607, 0.3338], ["Hg", "4a", 0, 0, 0], ["F", "4e", 0, 0.1577, 0.25], ["F", "8f", 0.13, 0.249, 0.5964], ["F", "8f", 0.1364, 0.2246, 0.034]], "relaxed_in": "r²SCAN", "starting_structure": "a guess, made by putting other elements into another crystal's structure, and relaxing or resizing it with learned potentials"}, "values": {"sites": {"K": {"Vzz_1e21_V_per_m2": -1.41, "asymmetry": 0.98, "isotope": "39K", "quadrupole_coupling_size_MHz": 2.06, "highest_NQR_line_MHz": 1.18}, "Hg": {"Vzz_1e21_V_per_m2": -14.0, "asymmetry": 0.74, "Vzz_axis": "at 78° to its shortest bond (to F)", "isotope": "201Hg", "quadrupole_coupling_size_MHz": 131, "highest_NQR_line_MHz": 71.4}, "F1": {"Vzz_1e21_V_per_m2": 5.5, "asymmetry": 0.59}, "F2": {"Vzz_1e21_V_per_m2": 16.0, "asymmetry": 0.05}, "F3": {"Vzz_1e21_V_per_m2": 18.2, "asymmetry": 0.04}}}, "ground_state": {"method": "r²SCAN", "program": "dft", "energy_above_hull_meV_per_atom": 0, "magnetic_order": "antiferromagnetic"}, "notes_on_the_results": {"notes": ["Where the asymmetry is near 1, Vzz's sign and axis say little.", "The remaining notes are on the crystal's structure and ground state.", "Learned potentials relaxed some other structures of this formula and put them higher, and DFT didn't calculate them, so one may still be lower.", "The ground state's band edges weren't searched for again with spin–orbit coupling, so its gap with that may be too wide.", "In r²SCAN, a gap as narrow as this crystal's is often half the real one, or less."]}, "run_times": {"this_property": ["r²SCAN single point with electric field gradients (32 atoms, 120 k-points, spin-polarised): 25 s on 16 vCPUs (Intel Xeon)."]}}